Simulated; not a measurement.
{"film": "amorphous Ga–Zn oxide (Ga:Zn = 1:1)", "defect": "an oxygen vacancy", "method": "Plane-wave PAW DFT in VASP 6.6.1, with the potentials In_d, Ga_d_GW, Zn, O and H, at 450 eV, in a periodic amorphous cell of about 72 metal atoms, made self-consistent at the one k-point (¼, ¼, ¼). Each run begins with a rough one in PBEsol, which in a charged cell gives a BRMIX warning, as it starts from neutral atoms. Every run is a single point at a structure that r²SCAN relaxed in our DFT code, in a cell that a learned potential had quenched. A defect's structure is a minimum from a search about one site. It needn't be the lowest there, nor its charge the stable one. The cell has one defect for about 100 O, and a uniform background cancels any charge. Its O are matched to the perfect film's by the least movement, which also names any vacant site, and a distance from the defect is from the nearest of that site and its H. r²SCAN and LAK are meta-GGAs, and HSE06 is a screened hybrid. A hyperfine coupling, as ESR or ENDOR sees it, is between the cell's one unpaired electron and a nucleus, with the atoms at rest, scalar relativity and no spin–orbit coupling. It has an isotropic (Fermi contact) part and a dipolar one, and its principal values include both. The core's polarisation is included for O, and left out for the metals. The nuclear g-factors are 5.586 for ¹H, −0.758 for ¹⁷O, 1.231 for ¹¹⁵In, 1.344 for ⁶⁹Ga and 0.350 for ⁶⁷Zn, from PySCF's table. An atom's spin is that within its own sphere, so the atoms' spins add up to less than one, and H's small sphere holds only about 37% of a neutral H atom's. The spread is the share of the atoms over which the spin lies, by the participation ratio of their spins' sizes. The pattern's standard deviation is that in field of all the ESR lines together, resolved splittings included, from the couplings of all the cell's In, Ga and H, taken as those isotopes, over all directions, at a g of 2 and in a much greater field. It isn't one line's width, and where one nucleus gives most of it, ESR may see separate lines. In, Ga and Zn count as bonded to O within 2.65, 2.35 and 2.5 Å, and to H within 2.45, 2.2 and 2.25, and H to O within 1.3.", "film's_making": "The film is modelled by 8 cubic, periodic and stoichiometric cells of 162 atoms, with no surface and no hydrogen of their own. A learned potential cooled each from a melt, at 10 K/ps from 1,900 to 700 K, at no pressure. r²SCAN relaxed the cells to zero pressure, though a cube keeps a shear stress of about 1 GPa, and aged them: it put a vacancy (neutral, and +2) or a proton at each O, or a hydride beside each metal atom, relaxed, undid that and relaxed again, and kept any form that was over 0.04 eV lower with no O–O or metal–metal bond. A wider search can still find lower ones. A sputtered or ALD film isn't made so, and its structure may differ.", "known_errors": "Such a form is almost never the stable one, and many sites have none. Of about 2,100, 99% lay over the mean of the two neighbouring charges in HSE06, and a neutral H atom by 1.7 to 3.2 eV. In eight small radicals in r²SCAN, each element's largest principal values were on average within 3% of those of PySCF with all electrons. In another, whose spin lies in a p orbital of O, r²SCAN's isotropic part there was 50% too large, and HSE06's 4%. At a Zn with spin in its d shell, the core's term that is left out can exceed the isotropic coupling. In six defects' cells in r²SCAN, four k-points moved the largest isotropic coupling by at most 3%, though in three the gap closed, so a larger cell, which wasn't tried, might not hold the electron so. LAK's and HSE06's values are at r²SCAN's structure, and would differ at their own. No second code has repeated a film.", "lab_check": "Against the largest principal values at ten nuclei, of interstitial Zn in ZnSe, H in CaF₂, muonium in MgO and the radicals ZnH, GaO and InO, HSE06's median miss was 5%, with eight within 30%, which passes our bars of 15% and three quarters. r²SCAN's was 5%, and LAK's 6%. But the only Ga and In among them, in GaO and InO, were 46 and 68% too small in HSE06, 30 and 44% in r²SCAN, and 10 and 12% in LAK. We found no measured coupling of a vacancy, or in a film.", "series": "Hyperfine couplings: oxygen vacancies in amorphous Ga–Zn oxide (Ga:Zn = 1:1)", "cell": {"name": "cell 1, site 110", "atoms_with_no_defect": "Ga36 Zn36 O90", "side_Å": 12.61, "film's_density_g/cm³": 5.17}, "charge": "+1", "metals_about_the_vacant_site_in_the_perfect_film": "GaZn3", "atoms_within_4_Å_of_the_defect_or_described_below,_by_their_numbers_in_this_cell,_xyz_in_Å": "the vacant site: 0.00 0.00 0.00; Zn 57: 0.14 0.75 1.35; Zn 52: 1.39 -0.41 -0.87; O 73: -1.84 1.14 0.68; Zn 40: -1.32 -1.80 -0.89; O 149: 0.85 -2.28 -1.12; O 75: 0.38 2.78 0.45; O 136: -2.27 -1.65 0.83; O 155: 0.91 -0.04 -2.79; O 97: -0.58 -0.14 2.99; Ga 12: -1.46 2.74 -0.06; O 127: -1.95 -0.82 -2.40; O 94: 0.15 -2.77 1.67; Ga 10: -3.21 -0.07 0.58; O 92: -1.01 2.55 -1.83; Ga 16: -1.24 -1.84 2.46; O 123: 3.25 -0.19 -0.69; O 80: 1.72 1.61 2.50; Zn 51: 0.92 3.22 -1.50; Ga 32: -0.56 -0.86 -3.59; Ga 28: 0.39 -3.76 0.03; Ga 1: 1.97 3.14 1.47; Zn 62: 4.26 -1.78 -0.57", "electrons": "one more than O²⁻, OH⁻, H⁻ and H₂ need", "spin's_spread": {"r²SCAN": 0.049, "LAK": 0.048, "HSE06": 0.042}, "atom_with_the_most_spin_in_its_sphere": {"r²SCAN": "Zn 57", "LAK": "Zn 57", "HSE06": "Zn 57"}, "nuclei,_which_are_any_H_and_the_atoms_with_the_most_spin_or_contact_density": [{"nucleus": "⁶⁷Zn of atom 57", "neighbours": "O at 2.00, 2.13, 2.14 and 2.24 Å; nearest metal Zn at 2.81 Å", "from_the_defect_Å": 1.55, "in_the_perfect_film": "O at 1.94, 1.97, 2.01 and 2.03 Å; nearest metal Zn at 2.79 Å", "moved_from_there_Å": 0.91, "spin_in_s,_p_and_d": {"r²SCAN": "0.073 0.054 0.006", "LAK": "0.074 0.057 0.005", "HSE06": "0.079 0.056 0.006"}, "isotropic_coupling_MHz": {"r²SCAN": 330, "LAK": 321, "HSE06": 347}, "principal_values_MHz": {"r²SCAN": [319, 320, 350], "LAK": [310, 310, 343], "HSE06": [337, 337, 368]}}, {"nucleus": "⁶⁷Zn of atom 52", "neighbours": "O at 1.88, 1.97 and 2.01 Å; nearest metal Zn at 2.81 Å", "from_the_defect_Å": 1.7, "in_the_perfect_film": "O at 1.87, 1.95, 1.96 and 1.97 Å; nearest metal Zn at 3.02 Å", "moved_from_there_Å": 0.29, "spin_in_s,_p_and_d": {"r²SCAN": "0.061 0.062 0.007", "LAK": "0.064 0.064 0.005", "HSE06": "0.065 0.063 0.006"}, "isotropic_coupling_MHz": {"r²SCAN": 276, "LAK": 274, "HSE06": 284}, "principal_values_MHz": {"r²SCAN": [263, 266, 298], "LAK": [261, 264, 298], "HSE06": [271, 273, 307]}}, {"nucleus": "¹⁷O of atom 123", "neighbours_(and_how_many_O_each_metal_has)": "Zn at 1.88 Å (4 O), Zn at 1.88 Å (3 O), Zn at 1.88 Å (4 O)", "from_the_defect_Å": 3.33, "in_the_perfect_film": "Zn at 1.87 Å (4 O), Zn at 1.88 Å (4 O), Zn at 1.89 Å (4 O)", "moved_from_there_Å": 0.13, "spin_in_s,_p_and_d": {"r²SCAN": "0.005 0.047 0.000", "LAK": "0.005 0.050 0.000", "HSE06": "0.005 0.043 0.000"}, "isotropic_coupling_MHz": {"r²SCAN": -43.5, "LAK": -45.3, "HSE06": -41.7}, "principal_values_MHz": {"r²SCAN": [-34.1, -34.5, -62.1], "LAK": [-36.2, -36.3, -63.4], "HSE06": [-32.7, -33.3, -59.0]}}, {"nucleus": "¹⁷O of atom 75", "neighbours_(and_how_many_O_each_metal_has)": "Ga at 1.91 Å (4 O), Ga at 1.93 Å (4 O), Zn at 2.07 Å (4 O), Zn at 2.24 Å (4 O)", "from_the_defect_Å": 2.84, "in_the_perfect_film": "Ga at 1.85 Å (4 O), Ga at 1.85 Å (4 O), Zn at 1.99 Å (5 O)", "moved_from_there_Å": 0.23, "spin_in_s,_p_and_d": {"r²SCAN": "0.004 0.029 0.000", "LAK": "0.004 0.032 0.000", "HSE06": "0.004 0.027 0.000"}, "isotropic_coupling_MHz": {"r²SCAN": -35.1, "LAK": -35.1, "HSE06": -34.4}, "principal_values_MHz": {"r²SCAN": [-29.0, -29.1, -47.1], "LAK": [-28.8, -29.1, -47.2], "HSE06": [-28.6, -28.7, -45.8]}}, {"nucleus": "⁶⁷Zn of atom 62", "neighbours": "O at 1.88, 1.98, 1.99 and 2.05 Å; nearest metal Zn at 2.83 Å", "from_the_defect_Å": 4.65, "in_the_perfect_film": "O at 1.89, 1.98, 1.99 and 2.05 Å; nearest metal Zn at 2.81 Å", "moved_from_there_Å": 0.04, "spin_in_s,_p_and_d": {"r²SCAN": "0.002 0.002 0.001", "LAK": "0.002 0.002 0.001", "HSE06": "0.002 0.002 0.001"}, "isotropic_coupling_MHz": {"r²SCAN": 11.0, "LAK": 9.7, "HSE06": 9.1}, "principal_values_MHz": {"r²SCAN": [10.4, 10.7, 11.9], "LAK": [9.0, 9.4, 10.6], "HSE06": [8.6, 8.9, 9.9]}}, {"nucleus": "⁶⁹Ga of atom 12", "neighbours": "O at 1.80, 1.83, 1.91 and 1.96 Å; nearest metal Zn at 2.83 Å", "from_the_defect_Å": 3.11, "in_the_perfect_film": "O at 1.78, 1.85, 1.85 and 1.89 Å; nearest metal Zn at 2.76 Å", "moved_from_there_Å": 1.24, "spin_in_s,_p_and_d": {"r²SCAN": "0.002 0.000 0.000", "LAK": "0.002 0.000 0.000", "HSE06": "0.002 0.000 0.000"}, "isotropic_coupling_MHz": {"r²SCAN": 49.3, "LAK": 36.5, "HSE06": 37.4}, "principal_values_MHz": {"r²SCAN": [48.5, 48.7, 50.7], "LAK": [35.7, 35.9, 37.8], "HSE06": [36.7, 36.9, 38.5]}}], "ESR_pattern's_standard_deviation_mT": {"whole": {"r²SCAN": 2.7, "LAK": 2.1, "HSE06": 2.1}, "without_the_nucleus_that_adds_most": {"r²SCAN": 1.8, "LAK": 1.5, "HSE06": 1.5}}, "run_times": ["r²SCAN single point with spin, and hyperfine couplings, in VASP (161 atoms): 1,123 s on 16 vCPUs (Intel Xeon).", "LAK single point with spin, and hyperfine couplings, in VASP (161 atoms): 1,584 s on 16 vCPUs (Intel Xeon).", "HSE06 single point with spin, and hyperfine couplings, in VASP (161 atoms): 3,378 s on 32 vCPUs (AMD EPYC)."]}